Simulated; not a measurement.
{"formula": "Sr2LaAl2O7", "space_group": "I4/mmm", "property": "band gap", "method": {"name": "HSE06, without phonons or spin–orbit coupling", "program": "dft", "known_error": "In our tests HSE06 and r²SCAN disagreed on which magnets are half-metals, as on Co₂MnSi and Co₂FeSi, and we have no test of one spin's gap against measurement."}, "notes": ["HSE06 exaggerates a metal's splitting of the spins, and can make a half-metal of one that really has no such gap, or no moments.", "The calculation keeps the crystal's symmetry, so it could miss a gap that needs orbitals or charges to order, or atoms to pair.", "The remaining notes are on the crystal's structure and ground state.", "r²SCAN can give a metal moments that are too large, or that the real one lacks, and can choose the wrong order."], "caution": "The crystal's structure or ground state is in some doubt; see the notes after the results.", "values": {"band_gap_eV": 0.0, "gap_of_one_spin_eV": 5.82, "sizes_of_the_largest_moments_within_atomic_spheres_μB": {"O": 0.24}}, "structure": {"cell": {"a": 3.793, "c": 20.041}, "sites": [["Sr", "4e", 0, 0, 0.184], ["La", "2a", 0, 0, 0], ["Al", "4e", 0, 0, 0.4031], ["O", "2b", 0, 0, 0.5], ["O", "4e", 0, 0, 0.3088], ["O", "8g", 0, 0.5, 0.0914]], "relaxed_in": "r²SCAN", "starting_structure": "a calculated one, made by putting other elements into a structure from the Materials Project or the Crystallography Open Database and relaxing it with the learned potential PET-OMat"}, "ground_state": {"method": "r²SCAN", "program": "dft", "energy_above_hull_meV_per_atom": 36, "band_gap_eV": 0.0, "magnetic_order": "ferromagnetic", "kind_of_order_is_decided_in_this_method": false}, "notes_on_the_results": {"notes": ["It is a half-metal in HSE06: the majority spin has a gap of 5.82 eV, with the Fermi level about 0.2 eV above the gap's lower edge.", "In r²SCAN it is a half-metal too.", "The remaining notes are on the crystal's structure and ground state.", "The magnetic order is undecided, since the lowest states are too close to rank with confidence.", "The ground state's Fermi level lies about 0.3 eV below a gap of about 4.6 eV, with 1 hole between them for every 12 atoms. The crystal's carriers and moments are those of holes in its anions' p bands. A functional without exact exchange spreads such holes too far, and so can a hybrid on the same symmetric structure. A real crystal would probably trap them, on single anions or in bonds between two, and not be a magnetic metal."]}, "run_times": {"this_property": ["HSE06 single point with band energies (12 atoms, 147 k-points, bands at 11 k-points, spin-polarised): 42 s on 16 vCPUs (AMD EPYC)."]}}